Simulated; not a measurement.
{"formula": "Dy2Co3Si5", "space_group": "C2/c", "property": "electric field gradients and quadrupole couplings", "method": {"name": "r²SCAN", "program": "our DFT code", "known_error": "In our tests on 74 crystals, none a known magnet or with a U, 83 quadrupole couplings lay typically 10% from the measured ones, but small ones can be far off, and in four salts with nearly degenerate d orbitals Fe's Mössbauer splittings were mostly 1.6 to 3 times too large."}, "notes": ["The gradients are for atoms at rest. Vzz is the tensor's principal value of largest size. A coupling is the size of eQVzz/h, for the isotope's tabulated quadrupole moment Q (Stone, IAEA, INDC(NDS)-0833, 2021). A site's number counts its element's sites in the structure's order.", "The gradients are those of the magnetic state, whose order, uneven filling of the orbitals or slight distortion can give a site a gradient or an asymmetry that the structure's symmetry forbids. Where it makes a site's atoms differ, the largest is given. An NQR line leaves out the hyperfine field of that order, which would split it.", "In our tests on five metals of lanthanides with 4f in the core, each relaxed in both codes, our DFT code's and VASP's gradients at atoms other than the lanthanide and Pt differed by up to a quarter, and small ones and their asymmetries by more.", "Any hyperfine field from the 4f moments of Dy is left out.", "The remaining notes are on the crystal's structure and ground state.", "Dy is calculated as trivalent, with its 4f electrons held in the core, so their moment and levels are left out. Its PAW file is pslibrary's, regenerated with an added f projector that was set by agreement with VASP.", "r²SCAN can give a metal moments that are too large, or that the real one lacks, and can choose the wrong order."], "caution": "Some of these results are doubtful; see the notes after them.", "structure": {"cell": {"a": 10.678, "b": 11.351, "c": 5.473, "beta": 118.67}, "sites": [["Dy", "8f", 0.2341, 0.1353, 0.236], ["Co", "4e", 0, 0.5041, 0.25], ["Co", "8f", 0.0992, 0.1378, 0.6276], ["Si", "4e", 0, 0.012, 0.25], ["Si", "4e", 0, 0.2685, 0.25], ["Si", "4e", 0, 0.7155, 0.25], ["Si", "8f", 0.1616, 0.4004, 0.1639]], "relaxed_in": "r²SCAN", "starting_structure": "a calculated one from the Materials Project"}, "values": {"sites": {"Dy": {"Vzz_1e21_V_per_m2": null}, "Co1": {"Vzz_1e21_V_per_m2": -3.01, "asymmetry": 0.94, "Vzz_axis": "at 41° to its shortest bond (to Si)", "isotope": "59Co", "quadrupole_coupling_size_MHz": 30.5, "highest_NQR_line_MHz": 5.92}, "Co2": {"Vzz_1e21_V_per_m2": -4.39, "asymmetry": 0.67, "Vzz_axis": "at 86° to its shortest bond (to Si)", "isotope": "59Co", "quadrupole_coupling_size_MHz": 44.5, "highest_NQR_line_MHz": 9.1}, "Si1": {"Vzz_1e21_V_per_m2": -2.44, "asymmetry": 0.57}, "Si2": {"Vzz_1e21_V_per_m2": -2.83, "asymmetry": 0.06}, "Si3": {"Vzz_1e21_V_per_m2": 5.06, "asymmetry": 0.22}, "Si4": {"Vzz_1e21_V_per_m2": -3.91, "asymmetry": 0.19}}}, "ground_state": {"method": "r²SCAN", "program": "our DFT code", "energy_above_hull_meV_per_atom": 0, "magnetic_order_without_4f_moments": "antiferromagnetic"}, "notes_on_the_results": {"notes": ["In 10²¹ V/m², Vzz comes out as −3.55 (asymmetry 0.46) at Dy. That isn't given as a value, since the 4f electrons are frozen as a round shell, which leaves out their own gradient.", "By Löwdin's projections, Co1's d orbitals hold 8.00 electrons, and dxy + dx²−y² − (dxz + dyz)/2 − dz² is −0.06, with z along the axis of Vzz; Co2's d orbitals hold 8.05 electrons, and dxy + dx²−y² − (dxz + dyz)/2 − dz² is −0.15, with z along the axis of Vzz. These counts move charge from anions to cations, so they compare only between sites with like neighbours, and to about 0.03 electron. A positive imbalance makes Vzz more positive, but uneven p orbitals, which aren't counted, often outweigh it.", "At Si1, Si2, Si3 and Si4, a coarser mesh of k-points may change the gradient by up to a quarter, or by 0.04 × 10²¹ V/m² where it is small.", "Where the asymmetry is near 1, Vzz's sign and axis say little."]}, "run_times": {"this_property": ["Our DFT code, r²SCAN single point with electric field gradients, 2 runs (40 atoms, spin-polarised): 84 s (96 k-points) and 2.3 min (168 k-points) on 16 vCPUs (AMD EPYC).", "Our DFT code, r²SCAN single point (40 atoms, 180 k-points, spin-polarised): 3.3 min on 16 vCPUs (AMD EPYC).", "Together these used 1.9 vCPU-hours."]}}